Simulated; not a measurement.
{"formula": "TiBi", "space_group": "P6_3/mmc", "property": "Bader charges", "method": {"name": "r²SCAN, with Bader's analysis of the density", "program": "our DFT code", "known_error": "In our tests on over 100 crystals, our DFT code's and VASP's mean charges of an element differed by 0.01 e in the median, and by about 0.3 e at most, in perchlorates, where our DFT code's match a calculation with all the electrons."}, "notes": ["A Bader charge is not an oxidation state: in a salt it's usually smaller, and in an alloy it also counts how the atoms share the space.", "Our own script averages the atoms' charges, and gives any maximum of the density on a bond between two like atoms of a non-metal or metalloid to those atoms.", "Electrons between the atoms, as in an electride, count as an atom's unless the density has a maximum there.", "The values leave out spin–orbit coupling.", "The remaining notes are on the crystal's structure and ground state.", "r²SCAN can give a metal moments that are too large, or that the real one lacks, and can choose the wrong order."], "values": {"mean_charges_e": {"Ti": 1.18, "Bi": -1.18}, "mean_basin_volumes_Å3": {"Ti": 13.0, "Bi": 35.0}}, "structure": {"cell": {"a": 4.19, "c": 6.307}, "sites": [["Ti", "2a", 0, 0, 0], ["Bi", "2c", "1/3", "2/3", 0.25]], "relaxed_in": "r²SCAN", "starting_structure": "a calculated one from the Open Quantum Materials Database"}, "ground_state": {"method": "r²SCAN", "program": "our DFT code", "energy_above_hull_meV_per_atom": 22, "magnetic_order": "antiferromagnetic"}, "run_times": {"this_property": ["Our DFT code, r²SCAN single point with Bader charges (8 atoms, 1,408 k-points, spin-polarised): 54 s on 16 vCPUs (AMD EPYC)."]}}